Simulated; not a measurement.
{"formula": "InTaVO6", "space_group": "C2/c", "property": "refractive index and optical absorption", "method": {"name": "r²SCAN+U by independent particles, moved to HSE06's gap, without excitons, local fields, phonons or spin–orbit coupling", "program": "dft", "known_error": "We have no test on magnets, and in our tests on 54 other crystals with direct gaps over 1.2 eV, it missed the refractive index measured below the gap by 3% on average."}, "notes": ["The onsets share the error of HSE06's gap. In our tests on seven magnetic oxides of Ti or V, HSE06's gap was 0.9 to 2.2 eV wider than the measured one.", "Coordinates of k are in the reciprocal axes of the conventional cell.", "The remaining notes are on the crystal's structure and ground state.", "r²SCAN+U can choose the wrong magnetic order, or give one to a crystal that really has none.", "A U can give moments to a compound with one d electron that really has none, as it does the metal SrVO₃, and VO₂, whose ions really pair.", "With a U, an order of the d orbitals can distort a crystal far more than it really does."], "caution": "Some of these results are doubtful; see the notes after them.", "values": {"refractive_index_at_long_wavelengths": 2.19, "electronic_permittivity": 4.8, "refractive_index_at_589_nm": 2.28, "refractive_index_at_589_nm_by_polarisation": {"at 15° from c": 2.15, "along b": 2.31, "at 16° from a": 2.38}, "birefringence_at_long_wavelengths": 0.213, "birefringence_at_589_nm": 0.23, "abbe_number": null, "onset_of_direct_absorption_at_1_per_μm_eV": 2.62, "onset_above_band_gap_eV": 0.01, "onset_of_direct_absorption_at_10_per_μm_eV": 4.46, "direct_absorption_at_589_nm_per_μm": 0, "efficiency_of_an_ideal_solar_cell_0.5_μm_thick_by_direct_absorption_percent": 8.7}, "structure": {"cell": {"a": 5.05, "b": 8.907, "c": 9.199, "beta": 90.53}, "sites": [["In", "4a", 0, 0, 0], ["Ta", "4e", 0, 0.3387, 0.25], ["V", "4e", 0, 0.6657, 0.25], ["O", "8f", 0.1472, 0.4976, 0.6336], ["O", "8f", 0.1728, 0.1757, 0.6338], ["O", "8f", 0.1885, 0.1759, 0.1384]], "relaxed_in": "r²SCAN+U (U = 1 eV on V)", "starting_structure": "a calculated one from the Alexandria database"}, "ground_state": {"method": "r²SCAN+U", "program": "dft", "energy_above_hull_meV_per_atom": 55, "magnetic_order": "ferromagnetic"}, "notes_on_the_results": {"notes": ["Every transition is moved up by 1.54 eV, which makes the least direct gap 2.61 eV, as in HSE06. That is also its band gap.", "The transition across r²SCAN+U's least direct gap, at the zone-boundary point k = (0.5, 0.5, −0.5), is weak: its Kane energy 2|p|²/m is 0.05 eV, as a mean over polarisations. The first transition at that point whose mean Kane energy is 1 eV or more lies 2.69 eV higher.", "Some polarisation reaches 1 per μm at 2.61 eV, and at 2.75 eV all of them do, a spread of 0.14 eV. The first polarisation lies along b and the last at 45° from c, 90° apart.", "Up to 10 eV, the mean ε₂, smoothed by 0.1 eV, has peaks of 1.1 at 3.0 eV, 4.0 at 5.5 eV and 6.4 at 7.8 eV.", "The mean index rises by 0.1323 from 656 to 486 nm, for an Abbe number of 9.7, which doesn't count, since the crystal absorbs at or near those wavelengths.", "Sunlight (AM1.5G) offers 5.0 mA/cm² above the band gap of 2.61 eV, of which a film 500 nm thick on a mirror, with no reflection at its front, absorbs 4.1. With only the radiative loss of a perfect absorber with that gap, a film's efficiency would be 8.7%. That is as uncertain as the absorption near the edge.", "The shift exceeds the gap that it corrects, so the strength of the absorption near the edge is uncertain. Where that absorption is strong, the index is uncertain too, even at long wavelengths. In a magnet one shift for all transitions is crude, and those within an ion's own shell, which colour many such crystals, are missing.", "The remaining notes are on the crystal's structure and ground state.", "The crystal's relaxation began in space group P-31c with 18 atoms in the primitive cell, and didn't keep that symmetry."]}, "run_times": {"this_property": ["HSE06 single point with band energies (18 atoms, 32 k-points, bands at 1 k-point, spin-polarised): 31 s on 16 vCPUs (AMD EPYC).", "r²SCAN+U single point with independent-particle optics (18 atoms, 240 k-points, 144 bands, k·p interpolation between the k-points, spin-polarised): 66 s on 16 vCPUs (AMD EPYC).", "r²SCAN+U single point with independent-particle optics (18 atoms, 240 k-points, 1 k-point for the optics, 43 empty bands, spin-polarised): 45 s on 16 vCPUs (AMD EPYC).", "Together these used 38 vCPU-minutes."]}}